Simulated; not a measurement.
{"formula": "CeAl2CmO6", "space_group": "Imm2", "property": "Bader charges", "method": {"name": "r²SCAN+U (U = 1 eV on Ce), with Bader's analysis of the density", "program": "our DFT code", "known_error": "In our tests on over 100 crystals, our DFT code's and VASP's mean charges of an element differed by 0.01 e in the median, and by about 0.3 e at most, in perchlorates, where our DFT code's match a calculation with all the electrons."}, "notes": ["A Bader charge is not an oxidation state: in a salt it's usually smaller, and in an alloy it also counts how the atoms share the space.", "Our own script averages the atoms' charges, and gives any maximum of the density on a bond between two like atoms of a non-metal or metalloid to those atoms.", "The values leave out spin–orbit coupling.", "The remaining notes are on the crystal's structure and ground state.", "Nearly all the compounds of Cm from which the hull is built are copies of like elements' compounds, so a missing competing phase is likelier than usual.", "An order of f orbitals can distort a crystal far more here than it really does.", "In our tests on UO₂, CeO₂ and CeF₃, the gap in r²SCAN+U was about 1 to 3 eV too narrow (against the measured gaps in Chen and Kaltsoyannis, J. Phys. Chem. C 126, 11426, 2022; Lukens et al., Chemical Science, 2023; and Itoh et al., Journal of Luminescence, 2009).", "r²SCAN+U can choose the wrong magnetic order, or give one to a crystal that really has none."], "structure": {"cell": {"a": 5.317, "b": 7.512, "c": 5.343}, "sites": [["Ce", "2a", 0, 0, 0], ["Al", "4d", 0, 0.2501, 0.4987], ["Cm", "2b", 0, 0.5, 0.992], ["O", "2a", 0, 0, 0.5535], ["O", "2b", 0, 0.5, 0.4375], ["O", "8e", 0.2472, 0.2807, 0.7522]], "relaxed_in": "r²SCAN+U (U = 1 eV on Ce)", "starting_structure": "a guess, made by putting other elements into another crystal's structure, with its cell estimated from like compounds, by learned potentials and a fit to DFT's volumes"}, "values": {"mean_charges_e": {"Ce": 2.13, "Al": 2.59, "Cm": 2.12, "O": -1.57}, "mean_basin_volumes_Å3": {"Ce": 15.9, "Al": 3.1, "Cm": 15.8, "O": 11.5}}, "ground_state": {"method": "r²SCAN+U", "program": "our DFT code", "energy_above_hull_meV_per_atom": 2, "magnetic_order": "ferrimagnetic"}, "notes_on_the_results": {"notes": ["The remaining notes are on the crystal's structure and ground state.", "The crystal's relaxation began in space group Cm with 10 atoms in the primitive cell, and ended within 0.03 Å of the higher symmetry of space group Imm2."]}, "run_times": {"this_property": ["Our DFT code, r²SCAN+U single point with Bader charges (10 atoms, 448 k-points, spin-polarised): 2.3 min on 16 vCPUs (Intel Xeon)."]}}